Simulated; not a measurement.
{"formula": "Ba4Cu3Ag", "space_group": "Pmm2", "property": "optical response and colour of a metal", "method": {"name": "r²SCAN", "program": "dft", "known_error": "In our tests on 21 metals, its reflectance near 633 nm missed the measured one by 4 percentage points in the median, but by 19 to 28 in copper, TiN and AuAl₂, and in an earlier test by 38 in VN."}, "notes": ["The spectrum is that of independent particles, without local fields or spin–orbit coupling. The free electrons' damping isn't calculated, but taken as 0.1 eV. The transitions between bands are smeared by 0.1 eV, and their lifetimes, which would smooth peaks and dips, are left out.", "A reflectance is a flat surface's at normal incidence, and the colour is that of its mirror reflection in daylight. They and ε are means over polarisations. The film is free-standing and has that mean ε, and the sunlight is AM1.5G. The sphere is far smaller than the wavelength, and a value for a range is a mean over photon energy.", "r²SCAN puts the filled d bands of Cu too high, so any transitions from them begin too low, in a true metal by some tenths of an eV.", "The lowest plasmon is taken as the first energy at which ε₁ rises through zero with an ε₂ under 2, or under 5 if that zero is sharp. The strongest peak of energy loss can lie far higher."], "values": {"unscreened_plasma_energy_of_free_electrons_eV": 3.14, "least_unscreened_plasma_energy_over_polarisations_eV": 2.68, "polarisation_of_plasmon_and_onset": "along a", "lowest_plasmon_eV": 5.68, "interband_onset_eV": null, "reflectance_percent": {"450 nm": 42, "550 nm": 53, "633 nm": 60, "650 nm": 60}, "permittivity_at_633_nm": {"ε1": -7.2, "ε2": 9.8}, "interband_ε2": {"0.5 eV": 32, "0.75 eV": 37, "1 eV": 28, "1.25 eV": 19, "1.5 eV": 18, "2 eV": 9.1, "3 eV": 6.2, "5 eV": 2.2}, "plasmonic_quality_−ε1/ε2_at_633_nm": 0.73, "colour_CIELAB": {"L*": 78, "a*": 2, "b*": 12, "C*": 12}, "sunlight_absorbed_by_an_opaque_piece_percent": 42, "daylight_through_a_10_nm_film_percent": 48, "width_of_hyperbolic_range_eV": 0.0, "absorption_of_a_small_sphere_in_water_um2_per_um3": {"400 to 700 nm": 34, "700 to 1350 nm": 7.5}, "mean_interband_ε2_from_800_to_2500_nm": 27}, "structure": {"cell": {"a": 4.574, "b": 4.542, "c": 13.356}, "sites": [["Ba", "1a", 0, 0, 0], ["Ba", "1b", 0, 0.5, 0.4971], ["Ba", "1c", 0.5, 0, 0.728], ["Ba", "1d", 0.5, 0.5, 0.2351], ["Cu", "1a", 0, 0, 0.3265], ["Cu", "1b", 0, 0.5, 0.8118], ["Cu", "1c", 0.5, 0, 0.4063], ["Ag", "1d", 0.5, 0.5, 0.9171]], "relaxed_in": "r²SCAN", "starting_structure": "a calculated one from the Alexandria database"}, "ground_state": {"method": "r²SCAN", "program": "dft", "energy_above_hull_meV_per_atom": 56, "magnetic_order": "none"}, "notes_on_the_results": {"notes": ["The free electrons' plasma energy is 3.14 eV (3.6 along a, 3.1 along b and 2.7 along c). The plasmon is given for light polarised along a, where the crystal conducts best. With the transitions between bands, the lowest plasmon lies at 5.68 eV, where that polarisation's ε₁ rises through zero and ε₂, with the free electrons' part, is 1.6. By axis, the lowest plasmons are: 5.68 eV along a, none under 8 eV (a zero at 0.69 eV is too damped) along b and 7.39 eV (a zero at 2.66 eV is too damped) along c.", "For light polarised along a, the ε₂ of the transitions between bands is already over 1 at 0.3 eV, the lowest energy that is looked at, so no onset is given. A clear window, in which it stays under 1 just above the plasmon, is looked for only where the plasmon lies under 5 eV.", "At 633 nm, by axis, ε is −11 + 12i along a, −6.7 + 8.7i along b and −3.6 + 8.3i along c. Depending on the polarisation, it reflects 68% along a, 61% along b and 51% along c, a contrast of 18 points by the unrounded values.", "Between 0.5 and 5 eV, a small sphere of it in water absorbs with its most prominent peak at 4.28 eV, where its cross-section for each volume is 115 μm² per μm³ and ε is −2.0 + 2.1i for the polarisation that absorbs most. The sphere's plasmon needs ε₁ near −3.5 and a small ε₂.", "From 6.76 eV to 8 eV, the highest that is looked at, ε₁ is negative for one polarisation and positive for another, and that is the widest of several such stretches. But to count as hyperbolic it has to be larger in size than ε₂ in both, and no such range is 0.05 eV wide. Within that stretch it comes nearest at 7.64 eV, where ε is 0.16 + 1.3i along a, −0.15 + 1.2i along b and 0.03 + 1.3i along c."]}, "run_times": {"this_property": ["r²SCAN single point with independent-particle optics (8 atoms, 240 k-points, 120-point k-mesh for the optics, 154 bands, k·p interpolation between the k-points): 2.6 min on 4 vCPUs (AMD EPYC)."]}}